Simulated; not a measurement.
{"formula": "Sr2PbO4", "space_group": "Pbam", "property": "Seebeck coefficient against doping and temperature", "of": {"carriers": "holes"}, "method": {"name": "Boltzmann equation at a constant relaxation time, on r²SCAN's bands with spin–orbit coupling", "program": "The DFT code and BoltzTraP2 26.3.1", "known_error": "In our only tests with gaps over 1 eV in r²SCAN, on three oxides and TiCoSb, whose gaps reach 2.2 eV, it fell short of all 14 measured coefficients, typically by a third. Our checks add no k-points between the lines that a note describes, so a value can occasionally be off by several times what they show, above all where many bands cross near an edge, as in a supercell."}, "notes": ["Each mass is that of one parabolic band with as many holes and the same conductivity or Seebeck coefficient.", "The values without an axis are for grains of all orientations side by side.", "While one sign of carrier conducts, the coefficient depends on how the relaxation time changes with energy, and not on its length. The second set of values has scattering in proportion to the density of states, which in doped crystals missed measurements by more, nearly always falling short, and sometimes had the wrong sign.", "Doping only moves the Fermi level in the static crystal's bands, which is crude at 10²¹ per cm³. Phonon drag and polarons are left out, and whether the crystal can be so doped or so heated isn't calculated.", "The remaining notes are on the crystal's structure and ground state.", "The gap in r²SCAN is typically 20 to 30% too narrow, by our tests."], "caution": "Some of these results are doubtful; see the notes after them.", "structure": {"cell": {"a": 6.168, "b": 10.132, "c": 3.512}, "sites": [["Sr", "4g", 0.0742, 0.3191, 0], ["Pb", "2b", 0, 0, 0.5], ["O", "4g", 0.2247, 0.0508, 0], ["O", "4h", 0.1329, 0.8072, 0.5]], "relaxed_in": "r²SCAN", "starting_structure": "a measured one from the Crystallography Open Database"}, "values": {"net_doping_per_cm3": [1e+18, 1e+19, 1e+20, 1e+21], "seebeck_coefficient_microvolt_per_K": {"300 K": [694, 496, 302, 135], "600 K": [799, 601, 404, 215], "900 K": [853, 655, 457, 262]}, "seebeck_coefficient_with_scattering_by_density_of_states_microvolt_per_K": {"300 K": [625, 427, 233, 71], "600 K": [723, 524, 327, 140], "900 K": [778, 584, 386, 193]}, "seebeck_coefficient_by_axis_microvolt_per_K": {"a": {"300 K": [697, 499, 305, 138], "600 K": [797, 599, 402, 212], "900 K": [847, 649, 451, 255]}, "b": {"300 K": [673, 475, 281, 114], "600 K": [772, 573, 376, 188], "900 K": [827, 629, 431, 237]}, "c": {"300 K": [751, 553, 356, 172], "600 K": [847, 649, 451, 257], "900 K": [889, 690, 492, 295]}}, "conductivity_over_relaxation_time_1e18_per_ohm_m_s": {"300 K": [0.008, 0.079, 0.78, 7.1], "600 K": [0.0058, 0.058, 0.58, 5.3], "900 K": [0.0042, 0.042, 0.42, 3.9]}, "conductivity_over_relaxation_time_by_axis_1e18_per_ohm_m_s": {"a": {"300 K": [0.0072, 0.072, 0.71, 6.5], "600 K": [0.0053, 0.053, 0.53, 4.9], "900 K": [0.0038, 0.038, 0.38, 3.5]}, "b": {"300 K": [0.013, 0.13, 1.2, 9.7], "600 K": [0.0075, 0.075, 0.74, 6.4], "900 K": [0.0048, 0.048, 0.47, 4.3]}, "c": {"300 K": [0.0041, 0.041, 0.42, 5.0], "600 K": [0.0046, 0.046, 0.46, 4.7], "900 K": [0.0041, 0.041, 0.4, 4.0]}}, "fermi_level_below_the_valence_band_top_eV": {"300 K": [-0.14, -0.08, -0.02, 0.06], "600 K": [-0.35, -0.24, -0.12, 0.01], "900 K": [-0.6, -0.42, -0.24, -0.05]}, "conductivity_mass_in_electron_masses": {"300 K": [3.5, 3.5, 3.6, 4.0], "600 K": [4.8, 4.9, 4.9, 5.3], "900 K": [6.7, 6.7, 6.7, 7.1]}, "seebeck_mass_in_electron_masses": {"300 K": [4.7, 4.7, 4.8, 5.3], "600 K": [5.3, 5.3, 5.4, 5.5], "900 K": [5.4, 5.4, 5.4, 5.4]}, "highest_power_factor_over_relaxation_time_1e10_W_per_m_K2_s": {"300 K": 13, "600 K": 25, "900 K": 27}, "doping_at_that_power_factor_per_cm3": {"300 K": 1e+21, "600 K": 1e+21, "900 K": 1e+21}, "seebeck_coefficient_at_that_power_factor_microvolt_per_K": {"300 K": 135, "600 K": 215, "900 K": 262}, "gap_of_these_bands_eV": 1.88}, "ground_state": {"method": "r²SCAN", "program": "dft", "energy_above_hull_meV_per_atom": 0, "magnetic_order": "none"}, "notes_on_the_results": {"notes": ["The bands have a gap of 1.88 eV, against a gap of 1.87 eV without spin–orbit coupling.", "Within 0.3 eV of their top, the valence bands have maxima at the zone-boundary point k = (0, 0, 0.5) (one valley), at a point near k = (0, 0.5, 0.25) (2 valleys, 0.10 eV lower), at the zone-boundary point k = (0, 0, 0.5) (one valley, 0.17 eV lower), at Γ (one valley, 0.18 eV lower) and further off at other points. Here k is in the reciprocal axes of the conventional cell. Valleys with a barrier of under 15 meV between them count as one. Where two bands cross, the interpolation can make the crossing look like a valley.", "The sums count the calculated bands' states within 1.2 eV of the band edges, with BoltzTraP2's limit on the Fermi function's argument (fd._FD_XMAX) set to 60. For the second set, our script finds the mean squared velocity at each energy in bins of 0.005 meV, on up to eight randomly shifted k-meshes.", "BoltzTraP2 interpolated the bands from 422 k-points that symmetry leaves distinct, and misses further points near the edges by about 1 meV. The crystal's lattice planes lie up to 10.1 Å apart, so each k-point near a band edge was put on a line of 12 across the zone, at right angles to those planes. As a check, the sums were repeated with lines of half as many, and with a Fourier series that is smoother from one line to the next, each time with other random shifts. That changes the given tables of Seebeck coefficients and conductivities by 5% or less, with a coefficient's size taken as at least 86 μV/K and at most 500.", "The highest power factor is sought among the dopings of 10¹⁷ to 10²¹ per cm³ that give the coefficient the carriers' own sign, and leave the Fermi level within 0.5 eV of the gap. At 300, 600 and 900 K it is still rising at one of those limits.", "The remaining notes are on the crystal's structure and ground state.", "Learned potentials relaxed some other structures of this formula and put them higher, and DFT didn't calculate them, so one may still be lower."]}, "run_times": {"this_property": ["r²SCAN+SOC single point with band energies, 3 runs (14 atoms, 48 k-points): from 15 s (bands at 42 k-points) to 32 s (bands at 126 k-points) on 16 vCPUs (AMD EPYC), summing to 62 s.", "r²SCAN+SOC single point with band energies, 2 runs (14 atoms, 48 k-points): 67 s (bands at 137 k-points) and 2.4 min (bands at 136 k-points) on 16 vCPUs (Intel Xeon).", "BoltzTraP2, band interpolation and Boltzmann transport, 3 runs (14 atoms, 18 bands): from 14 s to 16 s (both of those: 422 irreducible k-points) on 4 vCPUs (AMD EPYC), summing to 45 s.", "BoltzTraP2, band interpolation and search for valleys (14 atoms, 18 bands, 155 irreducible k-points): 4 s on 4 vCPUs (AMD EPYC).", "Together these used 77 vCPU-minutes."]}}